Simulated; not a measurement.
{"property": "adsorption energy", "adsorbate": "Si(nPr)(OMe)3", "adsorbate_name": "trimethoxy(propyl)silane", "adsorbate_formula": "C6H16O3Si", "surface": "bare α-MoO₃(010)", "definition": "The energy of the slab with one adsorbate, less those of the relaxed clean slab and the free adsorbate, so that a negative one means binding. It has no zero-point, thermal or spin–orbit term.", "method": "Plane-wave PAW DFT, with a dipole correction and Gaussian smearing of 0.01 eV, extrapolated to none. r²SCAN+rVV10 relaxed the slabs at a cutoff of 570 eV with a shifted 2×2 mesh. rev-vdW-DF2, RPBE-D3, HSE06-D3 and ωB97M-V are self-consistent single points on those structures, at 510 eV (570 for ωB97M-V). D3 is the dftd3 library's, with zero damping for RPBE and Becke–Johnson damping for HSE06. The free adsorbate is in a box, at Γ, relaxed from a conformer that the learned potential OrbMol chose. The DFT code's cutoffs are the middle of a smooth edge, and its single points have its search for lower electronic states. The slab's runs have no spin, and that with the adsorbate was tested for a magnetic state.", "slab": "The slab was cut from the bulk crystal, with one double layer of octahedra, of which the lower Mo and two in three of their O are held. Its cell has 54 O and 18 Mo, and one adsorbate on one side, which is 0.77 per nm².", "search": "The learned potential PET-MAD with D3 and another learned potential proposed poses from 240 starts and 48 further moves. DFT took a few steps in 11 trials, and went on to relax 5. The search was for the whole molecule, and didn't look for its reactions, whose products may lie much lower. Starts were put in contact, so a barrier may lie between the gas and a structure here.", "known_errors": "Against 25 measured energies of small molecules on bare MgO, TiO₂ and ZnO, r²SCAN+rVV10 passed our check. It missed them by 0.12 eV on average (20% of their mean), always binding too strongly, and changes between like cases by 0.08 eV (23%). The other methods' errors in the energies were 9% in rev-vdW-DF2, 17% in RPBE-D3, 24% in HSE06-D3 and 19% in ωB97M-V. None of those adsorbates had Si, so this case counts as unchecked. In 76 adsorptions of molecules on silicon and, less often, its oxide and nitride, mostly weak ones, the mean differences from our values corrected to CCSD(T) were 8% (0.05 eV) for r²SCAN+rVV10, 10% for rev-vdW-DF2, 12% for ωB97M-V, 15% for RPBE-D3 and 17% for HSE06-D3. In 70 random cases, two searches that were at least as thorough as this one differed by over 0.05 eV in five (by up to 1.2 eV, or about 50%), and in a sixth only one of them found a minimum with the molecule whole. So a lower structure is missed in a few per cent or more. In 25 cases, 1.3 to 2 times the area moved the energy by 0.02 eV on average (1%), and 0.19 at most. In 27 cases on nine crystalline faces, a slab half as thick again moved it by 0.01 eV on average (1%) and 0.08 at most, but on rutile TiO₂(110) the thickness moved it by up to 0.3 eV (12%).", "notes": ["The face's indices are those of the setting Pbnm. The slab is one sheet, which is too thin for a step that removes Mo."], "adsorption_energy_eV": {"r²SCAN+rVV10": -0.54, "rev-vdW-DF2": -0.43, "RPBE-D3": -0.5, "HSE06-D3": -0.58, "ωB97M-V": -0.55}, "agreement": "The 5 functionals agree on the sign. They span 0.15 eV, or 28% of r²SCAN+rVV10's value.", "lower_product_from_another_start": {"about": "So in r²SCAN+rVV10 the whole adsorbate is at best metastable. The barrier to this wasn't calculated and may be high, and other products may lie lower.", "binding": "It is split into C3H9O3Si (bonded to the surface's Mo and O) and C3H7O (with O from the slab, with no bond to the surface). Within the adsorbate 1 Si–C bond opened. Within the slab 1 Mo–O bond opened.", "energy_from_the_same_zero_eV": {"r²SCAN+rVV10": -1.33, "rev-vdW-DF2": -0.91, "RPBE-D3": -0.63, "HSE06-D3": -1.43, "ωB97M-V": -1.4}}, "log10_of_the_desorption_rate_per_s": {"about": "Only an estimate, which takes the binding energy for the barrier. Its prefactor of 1e16 per second is assumed, and could be off by two or three powers of ten. Each 0.1 eV of error in the energy is about another, and r²SCAN+rVV10 mostly binds too strongly, so the true rate is probably higher, and may lie outside the range. A reaction may come first.", "150 °C": {"r²SCAN+rVV10": 10, "range_over_the_functionals": [9, 11]}, "300 °C": {"r²SCAN+rVV10": 11, "range_over_the_functionals": [11, 12]}}, "in_r²SCAN+rVV10": {"geometry": {"about": "A bond here is a distance within 0.4 Å of the sum of two covalent radii, or 0.3 Å with H.", "binding": "No atom of it is within bonding distance of the surface, and it has no ordinary hydrogen bond.", "pair_that_comes_nearest_to_a_bond_ang": {"adsorbate H to surface O": 2.41}, "height_of_its_lowest_O_over_the_outermost_O_ang": 1.67, "its_most_changed_bonds_free_and_adsorbed_ang": {"Si–O": [[1.628, 1.643], [1.63, 1.636], [1.643, 1.641]], "C–O": [[1.418, 1.428], [1.418, 1.427], [1.421, 1.422]]}, "largest_move_in_the_slab_but_for_H_ang": {"O": 0.12}, "shortest_distance_to_its_periodic_images_ang": 3.58}, "parts_of_the_energy_eV": {"straining_the_slab": 0.03, "straining_the_adsorbate": 0.05, "between_its_periodic_images_without_the_slab": -0.01, "joining_the_two_in_those_shapes": -0.61}, "rVV10's_term_within_the_whole_eV": -0.42, "bader_charges_e": {"net_on_the_adsorbate's_atoms": 0.04}, "dipole_of_the_free_adsorbate_debye": 1.21, "shift_of_the_vacuum_level_on_adsorption_eV": -0.4, "structure": {"about": "In Å, from the slab's nearest atom, with z along the outward normal.", "cell_ang": [[11.036, 0.0, 0.0], [0.0, 11.71, 0.0], [0.0, 0.0, 30.0]], "adsorbate": ["Si -3.61 -2.21 2.67", "C -3.49 -6.28 3.87", "C -3.55 -5.06 2.95", "C -3.58 -3.74 3.73", "H -3.47 -7.20 3.29", "H -2.60 -6.25 4.50", "H -4.36 -6.31 4.53", "H -2.68 -5.07 2.28", "H -4.42 -5.13 2.30", "H -4.45 -3.71 4.39", "H -2.71 -3.67 4.40", "C -6.20 -2.19 2.29", "O -4.91 -2.13 1.68", "H -6.45 -3.22 2.57", "H -6.94 -1.84 1.57", "H -6.25 -1.55 3.18", "C -3.61 0.40 3.29", "O -3.60 -0.95 3.72", "H -3.59 1.04 4.17", "H -2.73 0.63 2.67", "H -4.51 0.62 2.70", "C -1.02 -2.16 2.26", "O -2.32 -2.13 1.66", "H -0.78 -3.18 2.59", "H -0.29 -1.85 1.52", "H -0.96 -1.48 3.12"], "nearest_atoms_of_the_slab": ["O 0.00 0.00 0.00", "O -7.41 -0.02 0.00", "O -3.70 -4.07 -0.03", "O -0.01 -4.02 -0.02", "O -7.40 -4.00 -0.01", "O -3.70 0.05 0.02", "O -3.70 -7.86 -0.02", "O -0.02 -2.06 -1.84", "O -7.39 -2.06 -1.86", "O -3.70 -2.05 -1.81", "Mo -0.03 -3.80 -1.67", "Mo -0.02 0.12 -1.66", "Mo -7.38 0.11 -1.66", "Mo -7.38 -3.80 -1.67"]}}, "orbital_levels_from_the_vacuum_eV": {"about": "A thin slab's edges differ from a thick crystal's, and may be those of either face. An empty level within 1.2 eV of the vacuum is left out.", "r²SCAN+rVV10": {"clean_slab_over_the_whole_zone": {"highest_filled": -8.9, "lowest_empty": -6.58}, "free_adsorbate": {"highest_filled": -6.64}, "clean_slab_on_the_mesh": {"highest_filled": -9.01, "lowest_empty": -6.4}, "with_the_adsorbate_on_the_mesh": {"highest_filled": -6.86, "lowest_empty": -6.0, "shares_of_those_on_the_adsorbate": [0.98, 0.0]}}, "HSE06": {"clean_slab_over_the_whole_zone": {"highest_filled": -9.62, "lowest_empty": -6.35}, "free_adsorbate": {"highest_filled": -7.42}, "clean_slab_on_the_mesh": {"highest_filled": -9.74, "lowest_empty": -6.15}, "with_the_adsorbate_on_the_mesh": {"highest_filled": -7.6, "lowest_empty": -5.77, "shares_of_those_on_the_adsorbate": [0.99, 0.0]}}}, "runs_below": "They are those on the slab with its adsorbate, and any that ran out of memory. The references' had like inputs, and are left out with their warnings. The first steps were stopped after six on purpose, which the DFT code can call a failure.", "run_times": ["relaxations with a learned potential, and not DFT (98 atoms): 41 s on one shared H100.", "search for poses with the learned potential PET-MAD-S 1.6.0 and D3 (98 atoms): 1,752 s on 16 vCPUs (AMD EPYC).", "r²SCAN+rVV10 first steps from several poses in the DFT code, 4 runs (98 atoms): 235 to 1,717 s each on 8 vCPUs (AMD EPYC, Intel Xeon).", "r²SCAN+rVV10 relaxation, 6 runs (98 atoms): 194 to 1,320 s each on 8 vCPUs (AMD EPYC).", "r²SCAN+rVV10 single point, 4 runs (98 atoms): 409 to 653 s each on 16 vCPUs (AMD EPYC).", "rev-vdW-DF2 and RPBE single points (98 atoms): 91 s on 8 vCPUs (AMD EPYC).", "run in the DFT code that needed more memory, 4 runs: 491 to 2,767 s each on 8 vCPUs (AMD EPYC, Intel Xeon).", "HSE06 single point (98 atoms): 527 s on 16 vCPUs (AMD EPYC).", "ωB97M-V single point (98 atoms): 2,638 s on 16 vCPUs (Intel Xeon).", "rev-vdW-DF2 and RPBE single points (98 atoms): 374 s on 16 vCPUs (AMD EPYC).", "run in the DFT code that needed more memory, 2 runs: 1,547 to 1,695 s each on 16 vCPUs (AMD EPYC, Intel Xeon).", "HSE06 single point (98 atoms): 1,441 s on 32 vCPUs (Intel Xeon).", "ωB97M-V single point (98 atoms): 5,263 s on 32 vCPUs (AMD EPYC)."]}